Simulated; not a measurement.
{"formula": "MnAuSb", "space_group": "F-43m", "property": "dilute substitutional solute", "of": {"solute": "Ge"}, "method": {"name": "r²SCAN supercell, relaxed in a fixed cell and corrected for its strain", "program": "dft", "known_error": "In pure non-magnetic metals, plain r²SCAN missed 22 measured heats of solution by 0.13 eV on average and up to 0.5, 32 changes of volume by 0.6 Å³ and up to 3.8, with transition metals' the worst, and 18 bindings with a vacancy by 0.07 eV and up to 0.2, and all three heats at saturation were 0.3 to 0.7 eV too high; no compound was checked; no magnet was checked in this functional."}, "notes": ["One atom of Ge took the place of one of Sb or Mn or Au in an antiferromagnetic supercell of 60 atoms that repeats every 12.0 Å, and the atoms were relaxed in the fixed cell. Each of three unlike sites was calculated.", "The values leave out spin–orbit coupling.", "The remaining notes are on the crystal's structure and ground state.", "r²SCAN can give a metal moments that are too large, or that the real one lacks, and can choose the wrong order.", "r²SCAN's large moments on Mn made several metals' volumes over 5% too large in our tests."], "caution": "Some of these results are doubtful; see the notes after them.", "structure": {"cell": {"a": 6.415}, "sites": [["Mn", "4a", 0, 0, 0], ["Au", "4c", 0.25, 0.25, 0.25], ["Sb", "4b", 0.5, 0.5, 0.5]], "relaxed_in": "r²SCAN", "starting_structure": "a measured one from the Crystallography Open Database"}, "values": {"replaces": "Sb", "heat_of_solution_from_its_element_eV": 0.0, "chemical_potential_of_the_replaced_atom_for_that_heat_from_its_element_eV": 0.0, "heat_of_solution_at_saturation_eV": 0.0, "change_of_volume_Å3_per_solute_atom": -8.6}, "ground_state": {"method": "r²SCAN", "program": "dft", "energy_above_hull_meV_per_atom": 35, "magnetic_order": "antiferromagnetic"}, "notes_on_the_results": {"notes": ["Its heat of solution on Sb is 0.00 eV, counted from Ge (space group Fd-3m). By these energies the host lies above a mixture of other phases, and so can't grow in equilibrium. The conditions that those would set stand in for its growth, with a chemical potential, counted from the element at 0 K, of 0.00 eV for Sb. The heat would be 0.72 eV on Mn and 2.07 eV on Au. None of the compounds of Ge that were calculated would form first in that growth, so the heat at saturation is the same. With little or no cost even then, it may dissolve far beyond the dilute limit, or form a compound that isn't listed. The host lies 35 meV per atom above its competing phases of other formulas, and is taken as level with them for the chemical potentials, which is a convention: setting them by the host and some of those phases could move a heat by many times that much.", "With the Ge on Sb, relaxing moves the nearest atoms: 4 Au by 0.14 Å inwards; 6 Mn by 0.04 Å inwards. The Ge stays on the site, and as nearest neighbours has 4 Au at 2.64 Å and 6 Mn at 3.15 to 3.19 Å. By the cell's stress and the host's bulk modulus, each atom of Ge would shrink the crystal by 8.6 Å³, or 39% of a mean atom's volume. The Ge has next to no moment.", "On Mn the Ge would change the volume by +4.8 Å³, and has 4 Au at 2.75 Å and 6 Sb at 3.28 Å. On Au it would change the volume by +6.0 Å³, ends 0.88 Å off the site, and has 3 Mn at 2.54 to 2.65 Å and 2 Sb at 2.66 to 2.82 Å.", "No site between the atoms was calculated. Each cell was relaxed again after the Ge had been pushed 0.3 Å off its place, so that no symmetry could hold it. That lowered the cell's energy by 0.06 eV for the lone Ge on Au, and the results above are for that form. A lower form may still have been missed. Zero-point motion and the entropy of vibrations are left out.", "The remaining notes are on the crystal's structure and ground state.", "In its magnetic order, a distortion strains the crystal by up to 0.9%, which is averaged out in the structure that is given."]}, "run_times": {"this_property": ["Choice of a supercell: 2 s on 16 vCPUs (AMD EPYC).", "r²SCAN single point, 7 runs (spin-polarised): from 78 s (12 atoms, 480 k-points) to 7.5 min (60 atoms, 96 k-points) on 16 vCPUs (AMD EPYC), summing to 27 min.", "r²SCAN relaxation in a fixed cell, 10 runs (60 atoms, 3×3×3 k-mesh, spin-polarised): from 96 s (4 steps) to 9.4 min (9 steps) on 16 vCPUs, summing to 52 min.", "Together these used 21 vCPU-hours.", "Its runs, timed or not, include those on the perfect crystal, but not any shared ones behind its elements' energies and its competing phases."]}}